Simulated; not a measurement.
{"formula": "Cu5AuZn6", "space_group": "Cmmm", "property": "Mössbauer parameters", "of": {"nucleus": "197Au"}, "method": {"name": "r²SCAN", "program": "dft", "known_error": "Those of linear gold(I) were 11 to 38% too small, and those of square-planar gold(III) up to 1.9 mm/s off, most of all where the measured one is near zero."}, "notes": ["Spin–orbit coupling is left out, which can move the gradients at and beside Au. In our tests it moved some heavy elements' by next to nothing, and Bi's in Bi₂Se₃ by over half.", "The line was fitted to shifts from −1.47 to +2.45 mm/s, so one outside that range may be further off."], "values": {"sites": {"Au": {"isomer_shift_mm_per_s": null, "quadrupole_splitting_mm_per_s": 0.53, "Vzz_1e21_V_per_m2": 4.85, "asymmetry": 0.47, "Vzz_axis": "along c"}}}, "structure": {"cell": {"a": 3.884, "b": 11.685, "c": 6.887}, "sites": [["Cu", "2a", 0, 0, 0], ["Cu", "4i", 0, 0.3338, 0], ["Cu", "4j", 0, 0.3284, 0.5], ["Au", "2d", 0, 0, 0.5], ["Zn", "4l", 0, 0.5, 0.2365], ["Zn", "8n", 0, 0.1704, 0.2424]], "relaxed_in": "r²SCAN", "starting_structure": "a calculated one from the Alexandria database"}, "ground_state": {"method": "r²SCAN", "program": "dft", "energy_above_hull_meV_per_atom": 11, "magnetic_order": "none"}, "notes_on_the_results": {"notes": ["The parameters are for atoms at rest. Velocities are for the γ ray of 77.3 keV. The splitting has the sign of eQVzz, for the ground level's tabulated quadrupole moment Q of +547 mb (Stone, IAEA, INDC(NDS)-0833, 2021).", "At Au the isomer shift comes out as +2.71 mm/s.", "By Löwdin's projections in the DFT code, Au's d orbitals hold 9.76 electrons, and dxy + dx²−y² − (dxz + dyz)/2 − dz² is +0.01, with z along the axis of Vzz. These counts move charge from anions to cations, so they compare only between sites with like neighbours, and to about 0.03 electron. A positive imbalance makes Vzz more positive, but uneven p orbitals, which aren't counted, often outweigh it.", "The isomer shift is against a source in Pt, from the density at the nucleus by a straight line that is fitted to the measured shifts of 12 sites. It misses those by nearly a fifth of their range, so the shift isn't given as a value.", "The remaining notes are on the crystal's structure and ground state.", "The crystal's relaxation began in space group C2/m with 12 atoms in the primitive cell, and ended within 0.03 Å of the higher symmetry of space group Cmmm."]}, "run_times": {"this_property": ["r²SCAN single point with electric field gradients (12 atoms, 1,152 k-points): 42 s on 4 vCPUs (Intel Xeon).", "r²SCAN single point with electric field gradients on a coarser k-mesh as a check (12 atoms, 540 k-points): 53 s on 4 vCPUs (Intel Xeon).", "r²SCAN single point (12 atoms, 540 k-points): 90 s on 4 vCPUs (Intel Xeon).", "Together these used 12 vCPU-minutes."]}}